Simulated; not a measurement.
{"formula": "Ni4RuAl5", "space_group": "P4/mmm", "property": "optical response and colour of a metal", "method": {"name": "r²SCAN", "program": "dft", "known_error": "In our tests on 21 metals, its reflectance near 633 nm missed the measured one by 4 percentage points in the median, but by 19 to 28 in copper, TiN and AuAl₂, and in an earlier test by 38 in VN."}, "notes": ["The spectrum is that of independent particles, without local fields or spin–orbit coupling. The free electrons' damping isn't calculated, but taken as 0.1 eV. The transitions between bands are smeared by 0.1 eV, and their lifetimes, which would smooth peaks and dips, are left out.", "A reflectance is a flat surface's at normal incidence, and the colour is that of its mirror reflection in daylight. They and ε are means over polarisations. The film is free-standing and has that mean ε, and the sunlight is AM1.5G. The sphere is far smaller than the wavelength, and a value for a range is a mean over photon energy. The dip is the lowest clear local minimum from 390 to 750 nm, and its place is only rough.", "The lowest plasmon is taken as the first energy at which ε₁ rises through zero with an ε₂ under 2, or under 5 if that zero is sharp. The strongest peak of energy loss can lie far higher. Over 8 eV ε₁ often grazes zero, so the plasmon can be many eV wide, and another zero could have counted. Its energy hasn't been tested against measurement."], "structure": {"cell": {"a": 2.921, "c": 14.179}, "sites": [["Ni", "2g", 0, 0, 0.2047], ["Ni", "2g", 0, 0, 0.4003], ["Ru", "1a", 0, 0, 0], ["Al", "1d", 0.5, 0.5, 0.5], ["Al", "2h", 0.5, 0.5, 0.1028], ["Al", "2h", 0.5, 0.5, 0.3027]], "relaxed_in": "r²SCAN", "starting_structure": "a calculated one from the Alexandria database"}, "values": {"unscreened_plasma_energy_of_free_electrons_eV": 5.44, "least_unscreened_plasma_energy_over_polarisations_eV": 4.15, "polarisation_of_plasmon_and_onset": "across c", "lowest_plasmon_eV": 19.96, "interband_onset_eV": null, "reflectance_percent": {"450 nm": 43, "550 nm": 45, "633 nm": 44, "650 nm": 45}, "permittivity_at_633_nm": {"ε1": -0.44, "ε2": 10}, "dip_in_reflectance": {"wavelength_nm": 600, "reflectance_percent": 44}, "interband_ε2": {"0.5 eV": 64, "0.75 eV": 42, "1 eV": 26, "1.25 eV": 16, "1.5 eV": 10, "2 eV": 10, "3 eV": 8.1, "5 eV": 9.7}, "plasmonic_quality_−ε1/ε2_at_633_nm": 0.04, "colour_CIELAB": {"L*": 73, "a*": -4, "b*": 2, "C*": 4}, "sunlight_absorbed_by_an_opaque_piece_percent": 39, "daylight_through_a_10_nm_film_percent": 35, "width_of_hyperbolic_range_eV": 0.0, "absorption_of_a_small_sphere_in_water_um2_per_um3": {"400 to 700 nm": 23, "700 to 1350 nm": 7.4}, "mean_interband_ε2_from_800_to_2500_nm": 30}, "ground_state": {"method": "r²SCAN", "program": "dft", "energy_above_hull_meV_per_atom": 27, "magnetic_order": "none"}, "notes_on_the_results": {"notes": ["The free electrons' plasma energy is 5.44 eV (6.0 across c and 4.1 along c). The plasmon is given for light polarised across c, where the crystal conducts best. That polarisation's ε₁ first rises through zero at 2.09 eV, but with an ε₂ of 11 that is too damped to count as a plasmon. The lowest zero that is sharp, or has little loss, is the plasmon at 19.96 eV.", "Up to 8 eV, the mean ε₂ of the transitions between bands has local peaks of 13 at 2.3 eV and 12 at 4.5 eV. For light polarised across c, the ε₂ of the transitions between bands is already over 1 at 0.3 eV, the lowest energy that is looked at, so no onset is given. A clear window, in which it stays under 1 just above the plasmon, is looked for only where the plasmon lies under 5 eV.", "At 633 nm, by axis, ε is −1.6 + 9.9i across c and 1.9 + 11i along c. Depending on the polarisation, it reflects 46% across c and 41% along c, a contrast of 5 points.", "Between 0.5 and 5 eV, a small sphere of it in water absorbs with its most prominent peak at 3.80 eV, where its cross-section for each volume is 35 μm² per μm³ and ε is 1.5 + 6.5i for the polarisation that absorbs most. By 5 eV that cross-section has risen further, to 43. The sphere's plasmon needs ε₁ near −3.5 and a small ε₂.", "From 5.18 eV to 5.79 eV, ε₁ is negative for one polarisation and positive for another, and that is the widest of several such stretches. But to count as hyperbolic it has to be larger in size than ε₂ in both, and no such range is 0.05 eV wide. Within that stretch it comes nearest at 5.56 eV, where ε is 2.2 + 7.7i across c and −1.6 + 8.9i along c."]}, "run_times": {"this_property": ["r²SCAN single point with independent-particle optics (10 atoms, 484 k-points, 242-point k-mesh for the optics, 119 bands, k·p interpolation between the k-points): 60 s on 4 vCPUs (AMD EPYC)."]}}